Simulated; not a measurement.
{"formula": "Na3LiNp2Se6", "space_group": "C2/m", "property": "altermagnetism and spin splitting", "method": {"name": "r²SCAN+rVV10", "program": "dft", "known_error": "Its classing of a given order agreed with a second analysis for all 137 antiferromagnets in our tests, so it is as sure as the calculated order and structure."}, "notes": ["These values belong to the calculated collinear order, which may well not be the real one, and another order would have others.", "The values leave out spin–orbit coupling.", "The remaining notes are on the crystal's structure and ground state.", "A partly filled 5f shell has several states in r²SCAN, and a calculation can end in one that is up to 0.1 eV per atom above the lowest, with another gap and another ranking of the magnetic orders.", "The moments on neptunium are the spins alone, without the orbital moment, which opposes the spin and is usually as large or larger. The real moments on neptunium, and their order, may be quite different, or they may vanish.", "r²SCAN puts the filled 5f levels of neptunium too high and the empty ones too low, so the real gap may be much wider than r²SCAN's.", "With spin–orbit coupling a gap in r²SCAN+rVV10 is usually too narrow, so it needn't be nearer the real one than the gap without.", "r²SCAN+rVV10 can choose the wrong magnetic order, or give one to a crystal that really has none."], "caution": "The crystal's structure or ground state is in some doubt; see the notes after the results.", "values": {"is_altermagnet": false, "largest_spin_moment_within_a_sphere_μB": 3.04}, "structure": {"cell": {"a": 7.13, "b": 12.342, "c": 7.208, "beta": 109.22}, "sites": [["Na", "2a", 0, 0, 0], ["Na", "4g", 0, 0.337, 0], ["Li", "2d", 0, 0.5, 0.5], ["Np", "4h", 0, 0.167, 0.5], ["Se", "4i", 0.2359, 0, 0.7309], ["Se", "8j", 0.2476, 0.3294, 0.7306]], "relaxed_in": "r²SCAN+rVV10", "starting_structure": "a calculated one from the Alexandria database"}, "ground_state": {"method": "r²SCAN+rVV10", "program": "dft", "energy_above_hull_meV_per_atom": 0, "magnetic_order": "antiferromagnetic"}, "notes_on_the_results": {"notes": ["In the calculated order, spins are opposed in 2/3 of the Np–Np pairs at 4.12 Å. The real crystal's pattern can be another.", "It isn't an altermagnet, since a translation takes one spin's atoms to the other's, which makes the two spins' bands the same at every k-point. None of the orders that were searched is one.", "The remaining notes are on the crystal's structure and ground state.", "The ground state's band edges weren't searched for again with spin–orbit coupling, so its gap with that may be too wide."]}}